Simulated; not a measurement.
{"formula": "C10H10Cl2Cr2N2O6", "space_group": "P2_1/c", "property": "electric field gradients and quadrupole couplings", "method": {"name": "r²SCAN+rVV10", "program": "dft", "known_error": "In our tests on 74 crystals, 83 quadrupole couplings of various elements lay typically 10% from the measured ones, and within 25% four times in five, though small ones can be far off."}, "notes": ["The gradients are for atoms at rest. Vzz is the tensor's principal value of largest size. A coupling is the size of eQVzz/h, for the isotope's tabulated quadrupole moment Q (Stone, IAEA, INDC(NDS)-0833, 2021). A site's number counts its element's sites in the structure's order.", "Our tests had no ²H, and no ¹⁴N in a molecule. Where water or a CH₃, NH₃ or NH₄ group turns, a measured coupling is an average, and can be far smaller.", "The remaining notes are on the crystal's structure and ground state.", "In a crystal of molecules, the gap in r²SCAN+rVV10 was typically 35 to 45% narrower than by G₀W₀ in our tests."], "caution": "Some of these results are doubtful; see the notes after them.", "values": {"sites": {"N": {"Vzz_1e21_V_per_m2": 1.65, "asymmetry": 0.15, "isotope": "14N", "quadrupole_coupling_size_MHz": 0.815, "highest_NQR_line_MHz": 0.642}, "H1": {"Vzz_1e21_V_per_m2": 2.97, "asymmetry": 0.12, "isotope": "2H", "quadrupole_coupling_size_MHz": 0.205, "highest_NQR_line_MHz": 0.16}, "H2": {"Vzz_1e21_V_per_m2": 2.77, "asymmetry": 0.07, "isotope": "2H", "quadrupole_coupling_size_MHz": 0.192, "highest_NQR_line_MHz": 0.147}, "H3": {"Vzz_1e21_V_per_m2": 2.76, "asymmetry": 0.08, "isotope": "2H", "quadrupole_coupling_size_MHz": 0.19, "highest_NQR_line_MHz": 0.147}, "H4": {"Vzz_1e21_V_per_m2": 2.69, "asymmetry": 0.09, "isotope": "2H", "quadrupole_coupling_size_MHz": 0.186, "highest_NQR_line_MHz": 0.144}, "H5": {"Vzz_1e21_V_per_m2": 2.78, "asymmetry": 0.06, "isotope": "2H", "quadrupole_coupling_size_MHz": 0.192, "highest_NQR_line_MHz": 0.147}, "Cr": {"Vzz_1e21_V_per_m2": 7.33, "asymmetry": 0.04, "isotope": "53Cr", "quadrupole_coupling_size_MHz": 26.6, "highest_NQR_line_MHz": 13.3}, "C1": {"Vzz_1e21_V_per_m2": 3.67, "asymmetry": 0.32}, "C2": {"Vzz_1e21_V_per_m2": -3.54, "asymmetry": 0.78}, "C3": {"Vzz_1e21_V_per_m2": 3.18, "asymmetry": 0.24}, "C4": {"Vzz_1e21_V_per_m2": 3.34, "asymmetry": 0.33}, "C5": {"Vzz_1e21_V_per_m2": -3.42, "asymmetry": 0.79}, "O1": {"Vzz_1e21_V_per_m2": -5.95, "asymmetry": 0.81, "isotope": "17O", "quadrupole_coupling_size_MHz": 3.68, "highest_NQR_line_MHz": 1.0}, "O2": {"Vzz_1e21_V_per_m2": -5.77, "asymmetry": 0.87, "isotope": "17O", "quadrupole_coupling_size_MHz": 3.57, "highest_NQR_line_MHz": 0.965}, "O3": {"Vzz_1e21_V_per_m2": -5.9, "asymmetry": 0.83, "isotope": "17O", "quadrupole_coupling_size_MHz": 3.65, "highest_NQR_line_MHz": 0.993}, "Cl": {"Vzz_1e21_V_per_m2": 15.0, "asymmetry": 0.08, "Vzz_axis": "towards a neighbouring Cr", "isotope": "35Cl", "quadrupole_coupling_size_MHz": 29.6, "highest_NQR_line_MHz": 14.8}}}, "structure": {"cell": {"a": 5.444, "b": 11.476, "c": 12.189, "beta": 109.87}, "sites": [["N", "4e", 0.0548, 0.2027, 0.4543], ["H", "4e", 0.0653, 0.1155, 0.4376], ["H", "4e", 0.1551, 0.6683, 0.9374], ["H", "4e", 0.2045, 0.6221, 0.398], ["H", "4e", 0.2448, 0.0454, 0.8776], ["H", "4e", 0.2675, 0.2579, 0.8481], ["Cr", "4e", 0.4604, 0.5169, 0.8067], ["C", "4e", 0.0135, 0.0632, 0.9916], ["C", "4e", 0.0741, 0.737, 0.9752], ["C", "4e", 0.0984, 0.6461, 0.4553], ["C", "4e", 0.1519, 0.1037, 0.9212], ["C", "4e", 0.1688, 0.2214, 0.9036], ["O", "4e", 0.1887, 0.0289, 0.3145], ["O", "4e", 0.2997, 0.5139, 0.0782], ["O", "4e", 0.5056, 0.033, 0.1928], ["Cl", "4e", 0.4454, 0.7059, 0.7906]], "relaxed_in": "r²SCAN+rVV10", "starting_structure": "a measured one from the Crystallography Open Database"}, "ground_state": {"method": "r²SCAN+rVV10", "program": "dft", "energy_above_hull_meV_per_atom": 341, "magnetic_order": "none"}, "notes_on_the_results": {"notes": ["Among the atoms of Cl, Vzz lies along 2 different directions.", "By Löwdin's projections, Cl's p orbital along the axis of Vzz holds 1.63 electrons, and the two across it 1.90 each on average. These counts move charge from anions to cations, so they compare only between sites with like neighbours, and to about 0.03 electron. In our tests such counts followed large changes of a gradient, but not always those of about 10%.", "Where the asymmetry is near 1, Vzz's sign and axis say little.", "The remaining notes are on the crystal's structure and ground state.", "Its volume ends 8% smaller than in the measured structure from which it began. The calculation leaves out thermal and zero-point expansion."]}, "run_times": {"this_property": ["r²SCAN+rVV10 single point with electric field gradients (64 atoms, 72 k-points): 60 s on 16 vCPUs (Intel Xeon).", "r²SCAN+rVV10 single point (64 atoms, 72 k-points): 86 s on 16 vCPUs (Intel Xeon).", "Together these used 39 vCPU-minutes."]}}